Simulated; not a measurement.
{"material": "amorphous SiO₂/largely crystalline HfO₂ with an oxide layer of 75% Sn and 25% Mg", "family": "dipole layers between amorphous silica and largely crystalline hafnia", "design": {"dopant": "Sn", "codopant": "Mg", "share": 25}, "added_cations_1e14_per_cm2": {"Mg": 1.81, "Sn": 5.44}, "method": "Learned potentials made this structure. NEP89 quenched the two films, and PET-MAD relaxed them, and then, with every mass set to 25 u, melted the middle of the stack at 5000 K, held it at 3200 K for 4.5 ps, cooled it to 1400 K in 9 ps and then to 100 K, and relaxed it. r²SCAN at 500 eV (PAW, Γ point, dipole correction) then relaxed it for up to 12 steps, towards 0.12 eV/Å. Atoms tagged 0 stayed where the potentials put them, and those tagged 2 moved as one body. The undoped stacks' and crystalline oxides' values were calculated beforehand in the DFT code, with the same PAW files. A threshold shift is the vacuum step of a blank, which is the same stack with a layer of HfO₂, less this stack's.", "check_against_measurements": "This method missed its check: for six elements, differences between mean shifts were 0.32 V off, where 0.25 was allowed and predicting no change gives 0.44. That supports a large change's direction, and not its size. The other quantities are unchecked. No measured shift was compared for Sn.", "limits": "There is no silicon channel, gate metal or fixed charge, and the layer was put at the interface by hand. The potentials have no explicit long-range electrostatics. PET-MAD's energies favour large dipoles more than r²SCAN's do, so it probably exaggerates differences between layers. The slab's free faces can set its gap. The melt's height is fixed by an assumed volume for each oxide, which the added thickness mostly repeats.", "note": "This is one small glass. Its step scatters from glass to glass by 0.6 to 1.2 V, depending on the layer, so only the mean of many is a prediction. A state's shares are as the DFT code divides it among the atoms, and another division would give other shares.", "zero_of_the_shifts": "The blank only adds HfO₂ to HfO₂, which should shift nothing, yet its vacuum step lies 0.26 ± 0.05 V from that of the stack with no layer, for an unknown cause. So the zero of these shifts is unsure by about that much, and those from the blank were mostly more negative than the measured ones. This layer's mean shift is negative from the blank and positive from the stack with no layer, so the calculation doesn't show which way it moves a threshold.", "threshold_shift_of_all_cells_V": {"mean": -0.098, "standard_error": 0.077, "cells": 116, "mean_from_the_stack_with_no_layer": 0.179}, "r2SCAN": {"vacuum_step_hafnia_less_silica_eV": -1.009, "slab_gap_eV": 2.891, "highest_filled_state_shares": {"O": 0.96, "Si": 0.0, "Hf": 0.04, "Sn": 0.0, "Mg": 0.0}, "lowest_empty_state_shares": {"O": 0.58, "Si": 0.02, "Hf": 0.07, "Sn": 0.33, "Mg": 0.01}, "threshold_shift_V": 0.213, "largest_force_left_eV_per_angstrom": 0.119, "dopants": {"Mg": {"effective_coordination_number": 4.49, "oxygen_bond_angstrom": 2.018, "share_of_its_oxygens_on_Si": 0.3, "share_of_its_oxygens_on_Hf": 0.6}, "Sn": {"effective_coordination_number": 4.69, "oxygen_bond_angstrom": 2.02, "share_of_its_oxygens_on_Si": 0.35, "share_of_its_oxygens_on_Hf": 0.65}}, "Si_O_Si_bridges": 42, "oxygens_on_one_Si": 12, "O_O_bonds": 0}, "structure_from_the_learned_potentials": {"cell_angstrom": [10.5, 10.5, 29.0], "elements": "O Si O O Si O O O Si O O O Si Si O O Si O O Si Si Si O O O O O O O Si Si O O Si O Si Si O Si O O O O O O O Si O O Si O Si O Si O Si O O O Si O O O Si O O Si Si O O O O O O Hf O O Hf O Hf O Hf O O Hf O O O O O O Hf O O Hf Hf O O Hf O Hf O O O O O O Hf Hf Hf O Hf O Hf Hf O Hf O O O O Hf O O O Hf Hf O O Hf O O O Hf O O Hf O O O Hf O O O O O O Sn O Sn O Sn Mg Sn O O O Sn O O Mg O O O O Sn", "tags": "1110100111100111100000000110110111001101000010001111101001101001000010112221222212112121221121211111221121111122211211221122122112221211122212211111111111111111111111", "positions_angstrom": [[2.408, 1.166, 12.356], [6.485, 5.561, 13.403], [6.001, 6.216, 9.114], [5.727, 4.44, 7.416], [4.381, 6.848, 12.043], [9.86, 3.636, 6.016], [4.069, 10.345, 7.755], [2.922, 6.202, 12.338], [2.936, 2.685, 12.646], [7.083, 4.044, 9.893], [5.398, 5.534, 12.212], [3.89, 1.062, 5.412], [5.192, 7.603, 6.2], [6.467, 10.473, 13.571], [1.793, 3.543, 11.874], [3.15, 5.821, 9.203], [1.544, 6.072, 9.391], [2.062, 2.992, 5.765], [9.553, 6.292, 6.174], [6.739, 4.906, 8.573], [4.602, 10.347, 6.209], [10.162, 10.208, 6.642], [0.714, 2.523, 7.952], [4.682, 3.587, 5.328], [3.867, 2.398, 7.671], [7.552, 6.693, 13.028], [0.101, 5.301, 12.678], [0.279, 1.008, 5.845], [8.875, 2.212, 9.294], [8.516, 8.687, 9.481], [3.622, 2.554, 6.051], [9.503, 9.614, 10.365], [4.424, 2.762, 11.916], [8.038, 8.009, 12.261], [6.201, 0.14, 6.377], [4.479, 6.776, 9.044], [1.999, 0.787, 10.833], [0.572, 1.443, 10.402], [4.22, 1.172, 8.697], [3.003, 1.29, 9.722], [7.399, 4.626, 5.44], [4.439, 8.884, 5.502], [8.222, 4.952, 7.887], [5.248, 6.187, 5.406], [5.467, 1.376, 9.734], [1.017, 6.368, 7.882], [5.783, 4.693, 5.823], [9.318, 7.638, 8.51], [0.725, 4.767, 9.939], [0.417, 4.253, 11.433], [5.547, 0.482, 12.343], [5.605, 1.759, 11.344], [9.837, 10.262, 15.296], [8.778, 4.847, 6.34], [7.421, 9.308, 13.005], [7.301, 9.563, 6.88], [8.658, 9.953, 6.101], [9.045, 5.261, 15.883], [1.122, 7.183, 10.476], [10.303, 7.266, 7.266], [7.172, 2.201, 11.505], [10.142, 0.188, 8.196], [4.367, 7.405, 7.57], [8.17, 3.01, 10.514], [7.586, 9.566, 8.482], [0.325, 8.695, 6.612], [10.347, 1.604, 8.963], [0.586, 2.57, 6.337], [9.415, 3.564, 11.444], [6.732, 8.081, 6.477], [7.671, 7.929, 10.669], [4.45, 7.518, 10.54], [8.772, 9.383, 21.658], [5.272, 6.66, 21.857], [1.773, 8.135, 23.243], [6.478, 8.068, 19.362], [3.514, 1.739, 23.666], [0.019, 0.298, 22.136], [5.265, 4.131, 21.66], [0.019, 5.547, 22.143], [1.891, 0.767, 16.371], [5.274, 8.134, 23.247], [5.029, 10.202, 17.578], [2.854, 3.013, 14.218], [7.02, 0.296, 22.144], [3.624, 5.399, 19.858], [7.018, 1.736, 23.672], [8.222, 2.701, 19.073], [0.022, 9.43, 23.61], [1.77, 6.66, 21.855], [3.06, 8.656, 15.637], [8.687, 9.013, 16.538], [1.769, 1.411, 21.851], [4.368, 2.329, 16.39], [8.766, 2.883, 23.248], [0.242, 6.019, 16.845], [3.456, 0.222, 19.991], [1.539, 6.48, 18.47], [1.457, 0.79, 18.617], [10.163, 1.314, 17.639], [1.766, 2.882, 23.244], [7.025, 9.43, 23.62], [1.355, 8.675, 13.432], [7.381, 4.296, 13.911], [3.522, 6.99, 23.666], [6.947, 0.267, 19.992], [0.012, 0.506, 20.01], [2.44, 2.702, 16.134], [5.862, 1.043, 16.267], [5.28, 6.455, 18.906], [0.018, 1.735, 23.668], [3.52, 5.547, 22.142], [8.771, 6.661, 21.856], [1.758, 8.02, 19.809], [1.927, 4.478, 19.214], [8.769, 1.413, 21.854], [5.154, 7.972, 15.265], [5.804, 5.922, 14.89], [3.524, 9.432, 23.618], [0.023, 6.988, 23.671], [10.26, 2.804, 14.884], [8.522, 7.644, 19.787], [5.277, 9.381, 21.662], [5.27, 1.409, 21.858], [0.008, 8.022, 16.289], [8.773, 8.134, 23.244], [7.019, 5.546, 22.145], [1.431, 4.292, 17.159], [0.067, 4.733, 19.977], [3.519, 0.297, 22.141], [7.01, 4.178, 23.621], [1.776, 9.382, 21.657], [10.428, 7.735, 20.331], [5.266, 2.884, 23.246], [7.201, 5.782, 20.087], [8.888, 9.152, 18.521], [5.195, 9.776, 19.567], [8.76, 4.133, 21.663], [7.024, 6.986, 23.672], [1.766, 4.131, 21.661], [8.707, 0.797, 19.07], [0.012, 4.178, 23.617], [3.515, 4.182, 23.618], [2.34, 2.558, 18.625], [4.782, 7.827, 13.271], [9.085, 6.261, 18.36], [7.1, 8.2, 15.832], [9.044, 1.644, 15.824], [1.282, 5.926, 15.164], [0.453, 8.78, 11.394], [7.278, 1.049, 14.489], [7.102, 4.719, 16.048], [3.476, 8.724, 17.516], [8.633, 4.51, 19.465], [2.008, 9.7, 10.769], [1.719, 9.306, 18.276], [9.629, 7.913, 12.554], [1.263, 9.475, 15.393], [7.802, 0.396, 17.049], [6.339, 5.129, 17.782], [9.425, 4.37, 14.072], [3.873, 8.086, 19.429], [7.302, 2.748, 16.351], [4.727, 7.221, 17.118], [5.413, 10.063, 14.803], [1.392, 6.654, 13.417]]}, "structure_after_r2SCAN": {"cell_angstrom": [10.5, 10.5, 29.0], "elements": "O Si O O Si O O O Si O O O Si Si O O Si O O Si Si Si O O O O O O O Si Si O O Si O Si Si O Si O O O O O O O Si O O Si O Si O Si O Si O O O Si O O O Si O O Si Si O O O O O O Hf O O Hf O Hf O Hf O O Hf O O O O O O Hf O O Hf Hf O O Hf O Hf O O O O O O Hf Hf Hf O Hf O Hf Hf O Hf O O O O Hf O O O Hf Hf O O Hf O O O Hf O O Hf O O O Hf O O O O O O Sn O Sn O Sn Mg Sn O O O Sn O O Mg O O O O Sn", "tags": "1110100111100111100000000110110111001101000010001111101001101001000010112221222212112121221121211111221121111122211211221122122112221211122212211111111111111111111111", "positions_angstrom": [[2.4, 0.995, 12.294], [6.467, 5.32, 13.166], [6.002, 6.214, 9.108], [5.727, 4.44, 7.416], [4.399, 6.72, 11.925], [9.86, 3.636, 6.016], [4.069, 10.345, 7.755], [2.982, 6.038, 12.261], [2.973, 2.508, 12.568], [7.1, 4.033, 9.89], [5.406, 5.401, 11.96], [3.89, 1.062, 5.412], [5.192, 7.603, 6.2], [6.505, 10.199, 13.385], [1.886, 3.397, 11.747], [3.18, 5.768, 9.163], [1.573, 5.993, 9.361], [2.062, 2.992, 5.765], [9.553, 6.292, 6.174], [6.739, 4.906, 8.573], [4.602, 10.347, 6.209], [10.162, 10.208, 6.642], [0.714, 2.523, 7.952], [4.682, 3.587, 5.328], [3.867, 2.398, 7.671], [7.642, 6.359, 12.818], [0.157, 5.118, 12.564], [0.279, 1.008, 5.845], [8.863, 2.198, 9.222], [8.5, 8.668, 9.47], [3.622, 2.554, 6.051], [9.458, 9.582, 10.4], [4.492, 2.546, 11.915], [8.092, 7.742, 12.158], [6.201, 0.14, 6.377], [4.479, 6.776, 9.044], [1.981, 0.709, 10.757], [0.562, 1.429, 10.395], [4.22, 1.172, 8.697], [3.021, 1.306, 9.733], [7.399, 4.626, 5.44], [4.439, 8.884, 5.502], [8.222, 4.952, 7.887], [5.248, 6.187, 5.406], [5.514, 1.34, 9.651], [1.017, 6.368, 7.882], [5.783, 4.693, 5.823], [9.318, 7.638, 8.51], [0.768, 4.657, 9.853], [0.491, 4.093, 11.332], [5.662, 0.217, 12.109], [5.669, 1.599, 11.272], [9.894, 10.012, 15.059], [8.778, 4.847, 6.34], [7.476, 9.002, 12.95], [7.301, 9.563, 6.88], [8.658, 9.953, 6.101], [9.054, 4.968, 15.531], [1.171, 7.053, 10.511], [10.303, 7.266, 7.266], [7.21, 2.097, 11.436], [10.142, 0.188, 8.196], [4.367, 7.405, 7.57], [8.167, 2.956, 10.465], [7.586, 9.566, 8.482], [0.325, 8.695, 6.612], [10.347, 1.604, 8.963], [0.586, 2.57, 6.337], [9.447, 3.447, 11.394], [6.732, 8.081, 6.477], [7.684, 7.794, 10.583], [4.41, 7.528, 10.496], [8.731, 9.016, 21.313], [5.231, 6.293, 21.512], [1.732, 7.767, 22.898], [6.448, 7.728, 19.057], [3.473, 1.372, 23.322], [-0.022, -0.069, 21.792], [5.224, 3.764, 21.316], [-0.022, 5.18, 21.799], [1.958, 0.492, 16.175], [5.233, 7.767, 22.902], [5.052, 9.815, 17.259], [2.895, 2.849, 14.122], [6.979, -0.071, 21.799], [3.592, 5.053, 19.548], [6.977, 1.369, 23.327], [8.148, 2.352, 18.815], [-0.019, 9.062, 23.265], [1.729, 6.293, 21.51], [3.067, 8.372, 15.382], [8.72, 8.731, 16.26], [1.728, 1.043, 21.506], [4.471, 2.056, 16.21], [8.725, 2.516, 22.903], [0.242, 5.693, 16.522], [3.37, -0.119, 19.602], [1.516, 6.148, 18.177], [1.573, 0.454, 18.418], [10.187, 1.065, 17.396], [1.726, 2.515, 22.899], [6.984, 9.063, 23.275], [1.407, 8.551, 13.23], [7.278, 3.989, 13.638], [3.481, 6.623, 23.322], [6.923, -0.084, 19.653], [0.036, 0.14, 19.698], [2.537, 2.417, 16.015], [5.933, 0.758, 16.042], [5.257, 6.09, 18.642], [-0.022, 1.368, 23.323], [3.479, 5.18, 21.797], [8.73, 6.294, 21.511], [1.71, 7.691, 19.492], [1.882, 4.161, 18.92], [8.728, 1.046, 21.51], [5.182, 7.724, 15.102], [5.811, 5.687, 14.651], [3.483, 9.065, 23.273], [-0.018, 6.621, 23.326], [10.214, 2.513, 14.511], [8.507, 7.304, 19.462], [5.236, 9.014, 21.317], [5.229, 1.042, 21.513], [0.001, 7.727, 15.997], [8.732, 7.767, 22.9], [6.978, 5.178, 21.8], [1.38, 3.971, 16.877], [0.004, 4.368, 19.636], [3.478, -0.071, 21.796], [6.969, 3.811, 23.276], [1.735, 9.014, 21.312], [10.397, 7.37, 20.045], [5.225, 2.517, 22.901], [7.158, 5.431, 19.756], [8.895, 8.825, 18.236], [5.204, 9.41, 19.227], [8.72, 3.766, 21.318], [6.983, 6.619, 23.327], [1.726, 3.764, 21.316], [8.732, 0.474, 18.782], [-0.029, 3.811, 23.273], [3.474, 3.814, 23.274], [2.394, 2.271, 18.309], [4.886, 7.669, 13.118], [9.066, 5.929, 18.041], [7.124, 7.891, 15.648], [9.103, 1.386, 15.586], [1.454, 5.763, 14.976], [0.457, 8.699, 11.315], [7.315, 0.792, 14.27], [7.112, 4.419, 15.758], [3.428, 8.317, 17.258], [8.573, 4.174, 19.1], [1.919, 9.645, 10.515], [1.665, 8.968, 17.936], [9.684, 7.682, 12.428], [1.294, 9.233, 15.23], [7.843, 0.098, 16.795], [6.341, 4.78, 17.498], [9.329, 4.042, 13.696], [3.831, 7.737, 19.158], [7.371, 2.474, 16.117], [4.691, 6.847, 16.876], [5.432, 9.824, 14.591], [1.396, 6.513, 13.231]]}, "run_times": ["melt and quench of 2 cells with the learned potential PET-MAD, 64 runs (166 atoms): 2,126 to 6,181 s each on 4 vCPUs (AMD EPYC, Intel Xeon).", "r²SCAN relaxation, 127 runs (166 atoms): 137 to 1,280 s each on 16 vCPUs (AMD EPYC, Intel Xeon).", "HSE06 single point, 4 runs (166 atoms): 487 to 764 s each on 16 vCPUs (AMD EPYC, Intel Xeon)."]}